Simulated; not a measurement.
{"material": "ZrO2 with Sc on 6.25% of the cation sites and W on 3.12% of the cation sites, stress-free", "wanted": "its permittivity, stiffness and piezoelectric constants", "series": ["Fluorite oxides with 2 Sc on cation sites and 1 W on cation sites, in a cell of 32 formula units, stress-free: the host changes", "ZrO2 with 2 X on cation sites and 1 W on cation sites, in a cell of 32 formula units, stress-free: the element X changes", "ZrO2 with 2n Sc on cation sites and n W on cation sites, in a cell of 32 formula units, stress-free: the number n changes"], "method": "Plane-wave PAW DFT in our DFT code, at 0 K, in a neutral periodic cell of 32 formula units, Zr29Sc2WO64, with a smooth cutoff centred at 570 eV (510 in HSE06). Structures were searched with the learned potential PET-MAD, and relaxed on the forces of r²SCAN+rVV10. The cations are in one fixed quasi-random arrangement. The search for the tetragonal phase leans against forms in which Hf and Zr lose their eighth bond, so such a form can lie lower. The cell's edges are relaxed and its angles held, but for the monoclinic one. Values in r²SCAN, PBEsol, LDA and HSE06 are each relaxed again in that functional, on its own lattice. Gaps are between the last filled and the first empty level on four k-points that include Γ, after a search for lower electronic states. Optical permittivities and Born charges are by perturbation theory, on k-points that our DFT code refines. The ions' harmonic response, the stiffness and the Berry phases are by finite differences on the k-point (¼, ¼, ¼), and in HSE06 on those four points.", "definitions": "Permittivities are relative and at fixed strain, stiffnesses are at fixed field, and piezoelectric constants are the proper ones. All are those of one domain, with no part from moving walls, hopping defects or a change of phase. Axes 1, 2 and 3 are x, y and z, which lie along or near each cell's a, b and c. In the polar phase a is the long axis, and c points along the polarisation as counted from the fluorite structure. The tetragonal phase has a cell like the fluorite's, and its fourfold axis is that of its largest shift, which is usually a. d33f is along c, with the plane across it clamped. A mean is a third of the trace. The effective polar frequency is that at which one vibration with all the Born charges' strength would give the ions' part of the permittivity. The shifts are means along axis 3, for a field or a strain along it, and linearity is tested only there. Coordinations are Hoppe's effective ones.", "known_errors": ["Mean errors of r²SCAN+rVV10 against measurements at room temperature, with marks that were set beforehand: monoclinic and polar fluorites' static permittivity, 17% on 4 values (mark 25%); bulk yttria-stabilised zirconia's static permittivity, 21% on 4 values (mark 20%) and 44% on 1 change with doping, which misses; doped tetragonal and cubic films' static permittivity, 41% on 6 values (mark 25%), which misses; yttria-stabilised zirconia's optical permittivity, 9% on 1 value (mark 10%).", "For HfO2 and its alloys alone, the sizes were off by these amounts: static permittivity −31 to +145% (8 values).", "For ZrO2 and its alloys alone, the sizes were off by these amounts: static permittivity −11 to +27% (6 values); optical permittivity +9% (1 value).", "Laboratories differ by up to about half on these permittivities. Stiffnesses, piezoelectric constants, strained films and uncompensated vacancies weren't checked against measurements.", "Against denser k-meshes, in one or two doped cells, the semilocal permittivities, stiffnesses and e33 moved by 0.2% at most, and the shears' e by under 2%, but the one k-point splits tetragonal HfO2's two equal principal values by up to 6%.", "In 16 polar cells VASP, along our DFT code's patterns of shifts, differed on average by 2.9% in the ions' part of ε33, 3.7% in e33 and 0.6% in C33.", "In 3 doped hafnias, the standard deviation between two or three quasi-random arrangements was 0 to 2% in the monoclinic phase's mean static permittivity, 1 to 5% in the polar one's, 18 to 39% in the tetragonal one's and 7 to 43% in e33.", "In 5 doped zirconias, the standard deviation between two or three quasi-random arrangements was 0 to 1% in the monoclinic phase's mean static permittivity, 1 to 10% in the polar one's, 2 to 7% in the tetragonal one's and 3 to 32% in e33."], "doubts": ["Some of these results are doubtful; see the notes after them."], "phases": {"polar orthorhombic (Pca2₁)": {"mean_static_permittivity": {"r²SCAN+rVV10": 25.6, "r²SCAN": 26.7, "PBEsol": 27.0, "LDA": 25.0, "HSE06": 25.7}, "static_permittivity_11_22_33": {"r²SCAN+rVV10": [21.6, 27.5, 27.8], "r²SCAN": [22.0, 29.0, 29.2], "PBEsol": [22.9, 29.6, 28.5], "LDA": [21.5, 27.3, 26.3], "HSE06": [21.1, 27.8, 28.2]}, "mean_optical_permittivity": {"r²SCAN+rVV10": 5.1, "r²SCAN": 5.08, "PBEsol": 5.57, "LDA": 5.56, "HSE06": 4.71}, "e33_C_per_m2": {"r²SCAN+rVV10": -1.77, "r²SCAN": -1.71, "PBEsol": -1.66, "LDA": -1.82, "HSE06": -1.67}, "e31_C_per_m2": {"r²SCAN+rVV10": -2.04, "r²SCAN": -2.51, "PBEsol": -1.91, "LDA": -1.44, "HSE06": -2.66}, "e32_C_per_m2": {"r²SCAN+rVV10": -2.0, "r²SCAN": -2.09, "PBEsol": -1.88, "LDA": -1.75, "HSE06": -2.02}, "e15_C_per_m2": {"r²SCAN+rVV10": -0.31, "r²SCAN": -0.38, "PBEsol": -0.31, "LDA": -0.22, "HSE06": -0.41}, "e24_C_per_m2": {"r²SCAN+rVV10": 0.71, "r²SCAN": 0.69, "PBEsol": 0.76, "LDA": 0.77, "HSE06": 0.59}, "d33_pm_per_V": {"r²SCAN+rVV10": -2.8, "r²SCAN": -2.2, "PBEsol": -2.6, "LDA": -3.5, "HSE06": -2.1}, "d31_pm_per_V": {"r²SCAN+rVV10": -3.9, "r²SCAN": -6.2, "PBEsol": -3.7, "LDA": -1.5, "HSE06": -7.2}, "d32_pm_per_V": {"r²SCAN+rVV10": -3.0, "r²SCAN": -2.9, "PBEsol": -2.9, "LDA": -2.8, "HSE06": -2.5}, "d15_pm_per_V": {"r²SCAN+rVV10": -3.6, "r²SCAN": -5.0, "PBEsol": -3.9, "LDA": -2.5, "HSE06": -5.5}, "d24_pm_per_V": {"r²SCAN+rVV10": 8.3, "r²SCAN": 8.2, "PBEsol": 9.5, "LDA": 9.0, "HSE06": 6.7}, "d33f_pm_per_V": {"r²SCAN+rVV10": -4.82, "r²SCAN": -4.64, "PBEsol": -4.64, "LDA": -4.95, "HSE06": -4.37}, "C11_C22_C33_GPa": {"r²SCAN+rVV10": [353, 378, 368], "r²SCAN": [319, 374, 370], "PBEsol": [344, 366, 357], "LDA": [387, 386, 368], "HSE06": [310, 388, 384]}, "C23_C13_C12_GPa": {"r²SCAN+rVV10": [121, 100, 135], "r²SCAN": [119, 87, 119], "PBEsol": [121, 103, 135], "LDA": [130, 122, 158], "HSE06": [122, 82, 115]}, "C44_C55_C66_GPa": {"r²SCAN+rVV10": [86, 85, 122], "r²SCAN": [84, 77, 116], "PBEsol": [80, 80, 116], "LDA": [85, 90, 127], "HSE06": [87, 75, 116]}, "Hill_bulk_and_shear_moduli_GPa": {"r²SCAN+rVV10": [201, 106], "r²SCAN": [189, 102], "PBEsol": [198, 101], "LDA": [217, 108], "HSE06": [189, 104]}, "gap_eV": {"r²SCAN+rVV10": 2.97, "r²SCAN": 3.01, "PBEsol": 2.6, "LDA": 2.57, "HSE06": 4.18}, "lattice_constants_A": {"r²SCAN+rVV10": [5.265, 5.048, 5.076], "r²SCAN": [5.282, 5.06, 5.09], "PBEsol": [5.251, 5.039, 5.064], "LDA": [5.205, 5.004, 5.023], "HSE06": [5.267, 5.046, 5.077]}, "what_explains_them_in_r²SCAN+rVV10": {"volume_per_cation_site_A3": 33.73, "density_g_per_cm3": 6.067, "by_element": {"Sc": {"coordination": 6.5, "bond_A": 2.152, "bader_charge_e": 2.14, "mean_born_charge_e": 4.09, "shift_against_O_pm_per_MV_per_cm": 0.97, "shift_against_O_pm_per_percent_of_strain": -1.41}, "Zr": {"coordination": 6.7, "bond_A": 2.144, "bader_charge_e": 2.69, "mean_born_charge_e": 5.38, "shift_against_O_pm_per_MV_per_cm": 0.92, "shift_against_O_pm_per_percent_of_strain": -1.23}, "W": {"coordination": 6.2, "bond_A": 1.963, "bader_charge_e": 3.14, "mean_born_charge_e": 6.78, "shift_against_O_pm_per_MV_per_cm": 0.85, "shift_against_O_pm_per_percent_of_strain": -1.25}, "O": {"coordination": 3.3, "bond_A": 2.133, "bader_charge_e": -1.33, "mean_born_charge_e": -2.67}}, "largest_shear_stress_that_the_held_shape_leaves_GPa": 0.6, "anions'_mean_polar_shift_A": 0.283, "effective_polar_frequency_per_cm": 303, "ions'_part_of_the_permittivity_33": {"linear": 22.8, "between fields of ±1 MV/cm": 22.8}, "with_the_ions_clamped": {"e33_C_per_m2": 0.66, "C33_GPa": 425}, "ions'_part_of_e33_C_per_m2": {"linear": -2.43, "between strains of ±0.5%": -2.43}}}, "tetragonal (P4₂/nmc)": {"mean_static_permittivity": {"r²SCAN+rVV10": 46.8, "r²SCAN": 54.8, "PBEsol": 51.5, "LDA": 41.8, "HSE06": 51.9}, "static_permittivity's_principal_values": {"r²SCAN+rVV10": [20.2, 56.9, 63.2], "r²SCAN": [19.3, 66.3, 78.9], "PBEsol": [21.4, 60.0, 73.0], "LDA": [22.8, 49.2, 53.5], "HSE06": [19.4, 63.2, 73.1]}, "mean_optical_permittivity": {"r²SCAN+rVV10": 5.11, "r²SCAN": 5.06, "PBEsol": 5.6, "LDA": 5.62, "HSE06": 4.71}, "gap_eV": {"r²SCAN+rVV10": 3.31, "r²SCAN": 3.47, "PBEsol": 2.91, "LDA": 2.85, "HSE06": 4.68}, "lattice_constants_A": {"r²SCAN+rVV10": [5.193, 5.079, 5.079], "r²SCAN": [5.243, 5.093, 5.09], "PBEsol": [5.17, 5.067, 5.067], "LDA": [5.099, 5.029, 5.029], "HSE06": [5.226, 5.077, 5.074]}, "share_of_Hf_and_Zr_with_eight_bonds_of_those_that_vacancies_allow": {"r²SCAN+rVV10": 1.0, "r²SCAN": 0.9, "PBEsol": 1.0, "LDA": 1.0, "HSE06": 0.86}, "no_value": {"r²SCAN+rVV10": "It's unstable against some strain, so nothing that rests on its stiffness is given."}, "what_explains_them_in_r²SCAN+rVV10": {"volume_per_cation_site_A3": 33.49, "density_g_per_cm3": 6.11, "by_element": {"Sc": {"coordination": 6.4, "bond_A": 2.162, "bader_charge_e": 2.14, "mean_born_charge_e": 4.07, "shift_against_O_pm_per_MV_per_cm": 2.15}, "Zr": {"coordination": 6.7, "bond_A": 2.154, "bader_charge_e": 2.7, "mean_born_charge_e": 5.45, "shift_against_O_pm_per_MV_per_cm": 2.23}, "W": {"coordination": 4.1, "bond_A": 1.827, "bader_charge_e": 3.08, "mean_born_charge_e": 6.24, "shift_against_O_pm_per_MV_per_cm": 4.57}, "O": {"coordination": 3.2, "bond_A": 2.134, "bader_charge_e": -1.34, "mean_born_charge_e": -2.7}}, "largest_shear_stress_that_the_held_shape_leaves_GPa": 0.2, "anions'_mean_tetragonal_shift_along_a_b_c_A": [0.26, 0.04, 0.04], "effective_polar_frequency_per_cm": 214, "ions'_part_of_the_permittivity_33": {"linear": 55.3, "between fields of ±1 MV/cm": 56.9}}}, "monoclinic (P2₁/c)": {"mean_static_permittivity": {"r²SCAN+rVV10": 20.2, "r²SCAN": 20.5, "PBEsol": 21.0, "LDA": 19.9, "HSE06": 19.7}, "static_permittivity's_principal_values": {"r²SCAN+rVV10": [16.3, 21.2, 23.1], "r²SCAN": [16.7, 21.5, 23.4], "PBEsol": [17.1, 21.9, 24.1], "LDA": [16.1, 20.7, 22.8], "HSE06": [16.3, 20.4, 22.3]}, "mean_optical_permittivity": {"r²SCAN+rVV10": 4.94, "r²SCAN": 4.9, "PBEsol": 5.36, "LDA": 5.37, "HSE06": 4.54}, "Hill_bulk_and_shear_moduli_GPa": {"r²SCAN+rVV10": [166, 91]}, "gap_eV": {"r²SCAN+rVV10": 2.89, "r²SCAN": 2.88, "PBEsol": 2.49, "LDA": 2.49, "HSE06": 4.01}, "lattice_constants_A": {"r²SCAN+rVV10": [5.282, 5.117, 5.219], "r²SCAN": [5.324, 5.143, 5.212], "PBEsol": [5.288, 5.118, 5.199], "LDA": [5.23, 5.074, 5.169], "HSE06": [5.319, 5.14, 5.185]}, "what_explains_them_in_r²SCAN+rVV10": {"angles_deg": [90.0, 90.0, 99.2], "volume_per_cation_site_A3": 34.82, "density_g_per_cm3": 5.877, "by_element": {"Sc": {"coordination": 6.4, "bond_A": 2.148, "bader_charge_e": 2.12, "mean_born_charge_e": 4.01, "shift_against_O_pm_per_MV_per_cm": 0.6}, "Zr": {"coordination": 6.7, "bond_A": 2.14, "bader_charge_e": 2.68, "mean_born_charge_e": 5.32, "shift_against_O_pm_per_MV_per_cm": 0.57}, "W": {"coordination": 6.3, "bond_A": 1.968, "bader_charge_e": 3.13, "mean_born_charge_e": 6.74, "shift_against_O_pm_per_MV_per_cm": 0.57}, "O": {"coordination": 3.4, "bond_A": 2.132, "bader_charge_e": -1.33, "mean_born_charge_e": -2.64}}, "largest_shear_stress_that_the_held_shape_leaves_GPa": 0.3, "effective_polar_frequency_per_cm": 347, "ions'_part_of_the_permittivity_33": {"linear": 16.1, "between fields of ±1 MV/cm": 16.2}}}}, "changes": {"from": "ZrO2, stress-free", "the polar phase's mean static permittivity": {"r²SCAN+rVV10": 0.6, "r²SCAN": 0.9, "PBEsol": 0.6, "LDA": 0.5, "HSE06": 0.9, "methods_agree_on_the_sign": "yes"}, "the polar phase's e33, in C/m²": {"r²SCAN+rVV10": -0.11, "r²SCAN": -0.23, "PBEsol": -0.1, "LDA": -0.04, "HSE06": -0.26, "methods_agree_on_the_sign": "yes"}, "the polar phase's d33 with its plane clamped, in pm/V": {"r²SCAN+rVV10": -0.39, "r²SCAN": -0.74, "PBEsol": -0.35, "LDA": -0.19, "HSE06": -0.81, "methods_agree_on_the_sign": "yes"}, "the tetragonal phase's mean static permittivity": {"r²SCAN+rVV10": -1.9, "r²SCAN": -2.0, "PBEsol": 0.0, "LDA": 1.6, "HSE06": -0.4, "methods_agree_on_the_sign": "no"}, "the monoclinic phase's mean static permittivity": {"r²SCAN+rVV10": 0.4, "r²SCAN": 0.4, "PBEsol": 0.4, "LDA": 0.4, "HSE06": 0.5, "methods_agree_on_the_sign": "yes"}}, "r²SCAN+rVV10_structure_of_the_polar_phase": {"cell_A": [[10.53, 0.0, 0.0], [0.0, 10.097, 0.0], [0.0, 0.0, 10.151]], "fractional_positions": {"Sc": "0.9843 0.9914 0.9998; 0.4800 0.4969 0.4939", "Zr": "0.9836 0.9907 0.5013; 0.0165 0.7605 0.7514; 0.0139 0.7611 0.2508; 0.9855 0.4917 0.0003; 0.9881 0.4910 0.4996; 0.0180 0.2531 0.7478; 0.0168 0.2557 0.2472; 0.7669 0.9895 0.7530; 0.7667 0.9921 0.2505; 0.7381 0.7615 0.0070; 0.7316 0.7580 0.5006; 0.7645 0.4910 0.2511; 0.7319 0.2533 0.0034; 0.7370 0.2586 0.4983; 0.4856 0.9901 0.9979; 0.4848 0.9952 0.4992; 0.5107 0.7569 0.7424; 0.5145 0.7591 0.2503; 0.4833 0.4924 0.0021; 0.5147 0.2595 0.7503; 0.5149 0.2625 0.2543; 0.2645 0.9907 0.7511; 0.2645 0.9916 0.2481; 0.2328 0.7603 0.9998; 0.2340 0.7579 0.4988; 0.2682 0.4903 0.7486; 0.2654 0.4920 0.2499; 0.2326 0.2567 0.0013; 0.2385 0.2603 0.4995", "W": "0.7675 0.4883 0.7505", "O": "0.8659 0.8486 0.8736; 0.8823 0.8543 0.6251; 0.8657 0.8571 0.3765; 0.8804 0.8535 0.1269; 0.9279 0.5803 0.8087; 0.8106 0.5843 0.5847; 0.9299 0.5927 0.3254; 0.8168 0.5891 0.0685; 0.8537 0.3633 0.8672; 0.8862 0.3602 0.6279; 0.8674 0.3564 0.3745; 0.8841 0.3553 0.1208; 0.9315 0.0915 0.8199; 0.8167 0.0913 0.5726; 0.9329 0.0913 0.3232; 0.8167 0.0905 0.0727; 0.6171 0.8805 0.8730; 0.6342 0.8966 0.6242; 0.6162 0.8941 0.3753; 0.6332 0.8967 0.1245; 0.6907 0.6382 0.8104; 0.5662 0.6630 0.5670; 0.6843 0.6611 0.3185; 0.5690 0.6602 0.0676; 0.6211 0.4005 0.8717; 0.6508 0.3966 0.6361; 0.6179 0.3959 0.3795; 0.6325 0.3936 0.1258; 0.6805 0.1560 0.8243; 0.5667 0.1661 0.5687; 0.6834 0.1610 0.3202; 0.5645 0.1608 0.0695; 0.3650 0.8550 0.8729; 0.3836 0.8581 0.6235; 0.3653 0.8573 0.3740; 0.3851 0.8554 0.1229; 0.4354 0.5914 0.8213; 0.3154 0.5944 0.5734; 0.4315 0.5920 0.3146; 0.3158 0.5900 0.0676; 0.3680 0.3555 0.8755; 0.3879 0.3576 0.6248; 0.3656 0.3575 0.3737; 0.3826 0.3551 0.1251; 0.4358 0.0883 0.8168; 0.3162 0.0903 0.5689; 0.4342 0.0913 0.3195; 0.3176 0.0875 0.0661; 0.1168 0.8942 0.8745; 0.1326 0.8928 0.6255; 0.1149 0.8957 0.3751; 0.1350 0.8901 0.1268; 0.1785 0.6555 0.8210; 0.0627 0.6611 0.5687; 0.1809 0.6595 0.3203; 0.0635 0.6591 0.0687; 0.1120 0.3903 0.8740; 0.1369 0.3945 0.6234; 0.1159 0.3939 0.3739; 0.1329 0.3963 0.1235; 0.1863 0.1610 0.8174; 0.0671 0.1606 0.5691; 0.1852 0.1608 0.3184; 0.0691 0.1589 0.0711"}}, "notes_on_the_results": {"doubts": ["In r²SCAN+rVV10 the tetragonal cell would deform if it were wholly free, so its permittivity is only that of a held cell. The other methods weren't tested for that."]}, "run_times": ["one phase's search with PET-MAD, and its r²SCAN+rVV10 relaxations in our DFT code, 6 runs (96 atoms): 161 to 559 s each on 8 vCPUs (AMD EPYC, Intel Xeon).", "r²SCAN+rVV10 relaxations and responses to fields and strains, for 3 phases, in our DFT code (96 atoms): 2,536 s on 16 vCPUs (AMD EPYC).", "the phases relaxed again in r²SCAN, in our DFT code, with steps from PET-MAD (96 atoms): 215 s on 8 vCPUs (AMD EPYC).", "r²SCAN relaxations and responses to fields and strains, for 3 phases, in our DFT code (96 atoms): 1,473 s on 16 vCPUs (AMD EPYC).", "the phases relaxed again in PBEsol, in our DFT code, with steps from PET-MAD (96 atoms): 127 s on 8 vCPUs (AMD EPYC).", "PBEsol relaxations and responses to fields and strains, for 3 phases, in our DFT code (96 atoms): 1,129 s on 16 vCPUs (AMD EPYC).", "the phases relaxed again in LDA, in our DFT code, with steps from PET-MAD (96 atoms): 223 s on 8 vCPUs (Intel Xeon).", "LDA relaxations and responses to fields and strains, for 3 phases, in our DFT code (96 atoms): 831 s on 16 vCPUs (AMD EPYC).", "HSE06 relaxations and responses to fields and strains, for 3 phases, in our DFT code (96 atoms): 9,860 s on 16 vCPUs (AMD EPYC)."]}